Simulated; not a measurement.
{"formula": "NiGa2S4", "space_group": "C2", "property": "magnetic ordering temperature, exchange couplings and magnons", "method": {"name": "r²SCAN fit to collinear orders' energies, with a classical Monte Carlo", "program": "The DFT code and UppASD 6.0.2", "known_error": "On insulators in our tests, it came within a quarter of the measured ordering temperature for 8 of 17, and was mostly too high."}, "notes": ["These values belong to the calculated collinear order, which may well not be the real one, and another order would have others.", "The couplings are from the energies of collinear orders, with the relaxed crystal held. 14 runs were made, in cells of up to 28 atoms. The k-meshes have 36 to 72 points.", "The model leaves out anisotropy, which can hold a collinear order against a small gain.", "The Curie–Weiss temperature is much rougher than an ordering temperature, and can have the wrong sign where couplings compete.", "A coupling's neighbours are the number of such pairs that an atom of its first site has, on average.", "With the same couplings, quantum spins S would have mean-field and Curie–Weiss temperatures (S + 1)/S times as large as these classical ones.", "For Cr, Mn, Fe and Ni, r²SCAN's couplings are about 1.2 to 2.2 times too strong (judging by Alaei et al., arXiv:2504.15764). Classical spins order too low, which partly hides that in the temperature.", "The remaining notes are on the crystal's structure and ground state.", "r²SCAN can choose the wrong magnetic order, or give one to a crystal that really has none."], "caution": "Some of these results are doubtful; see the notes after them.", "values": {"neel_temperature_K": null, "mean_field_temperature_K": null, "curie_weiss_temperature_K": -81, "model_keeps_the_order": false, "magnon_bandwidth_meV": null, "mean_spins_with_what_they_induce_μB": {"Ni": 2.0}, "chief_couplings": [{"pair": "Ni–Ni", "distance_Å": 5.04, "neighbours": 2, "spins": "parallel", "J_meV": -1.39}, {"pair": "Ni–Ni", "distance_Å": 6.43, "neighbours": 4, "spins": "opposed", "J_meV": -0.53}, {"pair": "Ni–Ni", "distance_Å": 6.65, "neighbours": 4, "spins": "parallel", "J_meV": -1.47}, {"pair": "Ni–Ni", "distance_Å": 7.27, "neighbours": 4, "spins": "opposed", "J_meV": -2.53}]}, "measured": ["Measured on NiGa2S4 (P-3m1): Curie-Weiss temperature -80 K (from the magnetic susceptibility).", "Measured on NiGa2S4 (phase not stated): Curie-Weiss temperature -80 K.", "Measured on NiGa2S4 (phase not stated): Curie-Weiss temperature -80 K (printed as magnitude, antiferromagnetic coupling)."], "structure": {"cell": {"a": 11.827, "b": 5.045, "c": 5.239, "beta": 113.4}, "sites": [["Ni", "2a", 0, 0, 0], ["Ga", "4c", 0.2489, 0.4713, 0.2468], ["S", "4c", 0.1201, 0.7163, 0.8762], ["S", "4c", 0.1236, 0.2187, 0.3873]], "relaxed_in": "r²SCAN", "starting_structure": "a calculated one from the Alexandria database"}, "ground_state": {"method": "r²SCAN", "program": "dft", "energy_above_hull_meV_per_atom": 54, "magnetic_order": "antiferromagnetic"}, "notes_on_the_results": {"notes": ["They are fitted to E = −Σ J e·e over pairs of unit vectors, so a positive J favours parallel spins. There are 5 couplings, out to 7.3 Å, which take in those of longer bonds. Of the couplings, 1 is too small to tell from none, and taken as none. The fit misses the energies by 0.16 meV per spin, where those energies span 17 meV per spin. One of the orders lies 4.9 meV per spin below the calculated order.", "All of one atom's couplings add up to: Ni +3.57 meV. In such a sum each counts as positive where it favours this order. In the model, parallel spins lie 12 meV per spin above this order, with the structure held.", "Cooled in UppASD, the model ends in a spiral or canted state, 5.0 meV per spin below this order. That gain is 73.6% of the cooled state's energy. In that state the Ni–Ni pairs at 5.04 Å that are parallel in this order have a mean cosine of −0.96, and the Ni–Ni pairs at 6.65 Å that are parallel in this order have a mean cosine of −0.14.", "In a classical Monte Carlo (UppASD) the cooled state orders at 33 K, against 51 K in mean field. Since that state isn't the collinear order that was calculated, neither of its temperatures is given as a value.", "The remaining notes are on the crystal's structure and ground state.", "The crystal's relaxation began in space group I-42m with 7 atoms in the primitive cell, and didn't keep that symmetry.", "The crystal lies 54 meV per atom above another structure of this formula, one from the Materials Project in space group P-3m1.", "Without a U, the gap in r²SCAN of a compound with moments on an open d shell can be several times too narrow."]}, "run_times": {"this_property": ["r²SCAN single point, 14 runs (spin-polarised): from 10 s (14 atoms, 72 k-points) to 49 s (28 atoms, 36 k-points) on 16 vCPUs, summing to 5.8 min.", "UppASD, classical Heisenberg Monte Carlo temperature scan with the model's ground state (2 spins and 14 couplings per cell, supercells of some thousands of spins): 23 s on 16 vCPUs (Intel Xeon).", "Together these used 99 vCPU-minutes."]}}